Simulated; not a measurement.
{"series": "Crystals of M2(CO)10", "what_changes": "the metal M, or the crystal's form", "about": "These values are gathered from the members' own records, and the series may have further members that aren't given here. A pair of members is compared in the methods that have both. The methods disagree on it if two put it in opposite orders, each by more than any stated margin, and it's otherwise too close to tell if one is within that margin. Signs are counted likewise. A percentage is null where the mean size is within the margin. Agreement between methods doesn't show that they're right.", "quantities": [{"quantity": "the static energy of sublimation, in kJ/mol", "methods_and_checks": ["Plane-wave PAW DFT in VASP 6.6.1, at 520 eV, without spin–orbit coupling. rev-vdW-DF2 relaxed the crystal, with its cell and in its starting symmetry unless a mode at Γ proved clearly unstable, and the free molecule. r²SCAN-D4, r²SCAN+rVV10 and, in all but the dearest crystals, PBE0-D4 are single points on those structures. The compound is taken to stay this crystal and to evaporate whole: melting, other crystal forms, the loss of a ligand and decomposition weren't calculated, so a value doesn't show that it can be sublimed. In a check against measurements, rev-vdW-DF2 met our marks for enthalpies and temperatures, but missed our mark for changes between like compounds. They're mostly halides, carbonyls, cyclopentadienyls and β-diketonates, with no amide or alkoxide. Some vibrations, single points and gases' shapes were redone after its first scores. On 69 measured crystals the enthalpy's mean error was 13% in rev-vdW-DF2, 13% in r²SCAN-D4, 19% in r²SCAN+rVV10 and 11% in PBE0-D4, with biases of +8%, +3%, +17% and +3%. Part of that is the measurements', as two of one compound differ by 13% on average, in the 39 that have several. In rev-vdW-DF2 the change between 92 like pairs was off by 14 kJ/mol (81% of its mean size), with the right sign in 40 of the 53 changes of 10 kJ/mol or more. On 29, the kelvins at which a measured pressure is reached were off by 8%, 12%, 8% and 12%, in that order of methods, and the pressures by a mean 1.0, 1.6, 1.0 and 1.7 powers of ten. For the 16 metal-organics, hypothetical packings included, log10 of the calculated pressure over the measured one averaged +1.2, +1.9, +0.1 and +2.4, and 9 M(acac)3's entropies of sublimation were 12 to 20% too high, which r²SCAN+rVV10's high enthalpies offset. Hypothetical packings were off by 24% in 25 enthalpies and 15% in 6 temperatures, in rev-vdW-DF2. The worst temperature, ZrBr4's, was off by -44%."], "members": [{"member": "Mn2(CO)10 in C2/c, COD 2103866", "rev-vdW-DF2": 83.6, "r²SCAN-D4": 88.1, "r²SCAN+rVV10": 98.5, "PBE0-D4": 88.2}, {"member": "Re2(CO)10 in C2/c, COD 4344214", "rev-vdW-DF2": 90.3, "r²SCAN-D4": 97.1, "r²SCAN+rVV10": 107.0, "PBE0-D4": 101.9}], "agreement": {"margin": 2.0, "all methods": {"on_each_member's_sign": {"agree": 2, "disagree": 0}, "on_each_pair's_order": {"agree": 1, "disagree": 0}}, "r²SCAN-D4 against rev-vdW-DF2": {"on_each_member's_sign": {"agree": 2, "disagree": 0}, "on_each_pair's_order": {"agree": 1, "disagree": 0}, "mean_difference": 5.65, "mean_absolute_difference_as_percent_of_the_mean_size": 6.5, "mean_absolute_difference_in_changes_between_members_as_percent_of_their_mean_size": 34.3}, "r²SCAN+rVV10 against rev-vdW-DF2": {"on_each_member's_sign": {"agree": 2, "disagree": 0}, "on_each_pair's_order": {"agree": 1, "disagree": 0}, "mean_difference": 15.8, "mean_absolute_difference_as_percent_of_the_mean_size": 18.2, "mean_absolute_difference_in_changes_between_members_as_percent_of_their_mean_size": 26.9}, "PBE0-D4 against rev-vdW-DF2": {"on_each_member's_sign": {"agree": 2, "disagree": 0}, "on_each_pair's_order": {"agree": 1, "disagree": 0}, "mean_difference": 8.1, "mean_absolute_difference_as_percent_of_the_mean_size": 9.3, "mean_absolute_difference_in_changes_between_members_as_percent_of_their_mean_size": 104.5}}}, {"quantity": "the temperature at which the crystal's vapour pressure is 133 Pa, in K", "methods_and_checks": ["Plane-wave PAW DFT in VASP 6.6.1, at 520 eV, without spin–orbit coupling. rev-vdW-DF2 relaxed the crystal, with its cell and in its starting symmetry unless a mode at Γ proved clearly unstable, and the free molecule. r²SCAN-D4, r²SCAN+rVV10 and, in all but the dearest crystals, PBE0-D4 are single points on those structures. The compound is taken to stay this crystal and to evaporate whole: melting, other crystal forms, the loss of a ligand and decomposition weren't calculated, so a value doesn't show that it can be sublimed. Every method shares rev-vdW-DF2's harmonic vibrations. The crystal has no thermal expansion or disorder, which overstates the entropy of sublimation and the pressure. The gas is ideal, with one conformer and any mirror image. Above its melting point the real pressure is the liquid's, which is lower. In a check against measurements, rev-vdW-DF2 met our marks for enthalpies and temperatures, but missed our mark for changes between like compounds. They're mostly halides, carbonyls, cyclopentadienyls and β-diketonates, with no amide or alkoxide. Some vibrations, single points and gases' shapes were redone after its first scores. On 69 measured crystals the enthalpy's mean error was 13% in rev-vdW-DF2, 13% in r²SCAN-D4, 19% in r²SCAN+rVV10 and 11% in PBE0-D4, with biases of +8%, +3%, +17% and +3%. Part of that is the measurements', as two of one compound differ by 13% on average, in the 39 that have several. In rev-vdW-DF2 the change between 92 like pairs was off by 14 kJ/mol (81% of its mean size), with the right sign in 40 of the 53 changes of 10 kJ/mol or more. On 29, the kelvins at which a measured pressure is reached were off by 8%, 12%, 8% and 12%, in that order of methods, and the pressures by a mean 1.0, 1.6, 1.0 and 1.7 powers of ten. For the 16 metal-organics, hypothetical packings included, log10 of the calculated pressure over the measured one averaged +1.2, +1.9, +0.1 and +2.4, and 9 M(acac)3's entropies of sublimation were 12 to 20% too high, which r²SCAN+rVV10's high enthalpies offset. Hypothetical packings were off by 24% in 25 enthalpies and 15% in 6 temperatures, in rev-vdW-DF2. The worst temperature, ZrBr4's, was off by -44%."], "members": [{"member": "Mn2(CO)10 in C2/c, COD 2103866", "rev-vdW-DF2": 284.0, "r²SCAN-D4": 301.0, "r²SCAN+rVV10": 338.0, "PBE0-D4": 301.0}, {"member": "Re2(CO)10 in C2/c, COD 4344214", "rev-vdW-DF2": 303.0, "r²SCAN-D4": 328.0, "r²SCAN+rVV10": 363.0, "PBE0-D4": 345.0}], "agreement": {"margin": 5.0, "all methods": {"on_each_member's_sign": {"agree": 2, "disagree": 0}, "on_each_pair's_order": {"agree": 1, "disagree": 0}}, "r²SCAN-D4 against rev-vdW-DF2": {"on_each_member's_sign": {"agree": 2, "disagree": 0}, "on_each_pair's_order": {"agree": 1, "disagree": 0}, "mean_difference": 21.0, "mean_absolute_difference_as_percent_of_the_mean_size": 7.2, "mean_absolute_difference_in_changes_between_members_as_percent_of_their_mean_size": 42.1}, "r²SCAN+rVV10 against rev-vdW-DF2": {"on_each_member's_sign": {"agree": 2, "disagree": 0}, "on_each_pair's_order": {"agree": 1, "disagree": 0}, "mean_difference": 57.0, "mean_absolute_difference_as_percent_of_the_mean_size": 19.4, "mean_absolute_difference_in_changes_between_members_as_percent_of_their_mean_size": 31.6}, "PBE0-D4 against rev-vdW-DF2": {"on_each_member's_sign": {"agree": 2, "disagree": 0}, "on_each_pair's_order": {"agree": 1, "disagree": 0}, "mean_difference": 29.5, "mean_absolute_difference_as_percent_of_the_mean_size": 10.1, "mean_absolute_difference_in_changes_between_members_as_percent_of_their_mean_size": 131.6}}}]}